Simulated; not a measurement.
{"formula": "Fr4InSbCl12", "space_group": "P4/mmm", "property": "Mössbauer parameters", "of": {"nucleus": "121Sb"}, "method": {"name": "r²SCAN+rVV10", "program": "dft", "known_error": "In our tests its isomer shifts missed 16 measured ones by 0.5 mm/s on average, and its quadrupole couplings missed 83 measured ones of various elements, three of them Sb's, by 10% in the median."}, "notes": ["The parameters are for atoms at rest. Velocities are for the γ ray of 37.13 keV. The coupling is eQVzz, for the ground level's tabulated quadrupole moment Q of −543 mb (Stone, IAEA, INDC(NDS)-0833, 2021).", "The isomer shift is against InSb, from the density at the nucleus by a straight line that is fitted to the measured shifts of 16 sites. In our tests that line put InSb itself at +0.47 mm/s, and not at zero. How well it ranks similar crystals hasn't been tested.", "Spin–orbit coupling is left out, which can move the gradients at and beside In and Sb. In our tests it moved some heavy elements' by next to nothing, and Bi's in Bi₂Se₃ by over half.", "The remaining notes are on the crystal's structure and ground state.", "Nearly all the compounds of Fr from which the hull is built are copies of like elements' compounds, so a missing competing phase is likelier than usual.", "The gap of a halide in r²SCAN+rVV10 is typically 25 to 35% too narrow, by our tests."], "structure": {"cell": {"a": 7.407, "c": 10.345}, "sites": [["Fr", "4i", 0, 0.5, 0.2313], ["In", "1a", 0, 0, 0], ["Sb", "1d", 0.5, 0.5, 0.5], ["Cl", "2g", 0, 0, 0.247], ["Cl", "2h", 0.5, 0.5, 0.2686], ["Cl", "4j", 0.2418, 0.2418, 0], ["Cl", "4k", 0.271, 0.271, 0.5]], "relaxed_in": "r²SCAN+rVV10", "starting_structure": "a guess, made by putting other elements into another crystal's structure, with its cell estimated from like compounds, by learned potentials and a fit to DFT's volumes"}, "values": {"sites": {"Sb": {"isomer_shift_mm_per_s": 4.59, "quadrupole_coupling_mm_per_s": 0.35, "Vzz_1e21_V_per_m2": -0.79, "asymmetry": 0, "Vzz_axis": "along c (towards a neighbouring Cl)"}}}, "ground_state": {"method": "r²SCAN+rVV10", "program": "dft", "energy_above_hull_meV_per_atom": 0, "magnetic_order": "none"}, "notes_on_the_results": {"notes": ["By Löwdin's projections, Sb's valence shell holds 1.27 s and 2.19 p electrons, of which the p orbital along the axis of Vzz holds 0.73 electrons, and the two across it 0.73 each on average. These counts move charge from anions to cations, so they compare only between sites with like neighbours, and to about 0.03 electron. In our tests an imbalance of under 0.2 electron followed the gradient poorly. In a few test crystals an s electron was worth about −19 mm/s of shift, and a p electron +1."]}, "run_times": {"this_property": ["r²SCAN+rVV10 single point with electric field gradients (18 atoms, 64 k-points): 69 s on 4 vCPUs (Intel Xeon).", "r²SCAN+rVV10 single point (18 atoms, 64 k-points): 55 s on 4 vCPUs (Intel Xeon).", "Together these used 8.3 vCPU-minutes."]}}